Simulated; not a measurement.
{"material": "amorphous Al₈₈Zr₁₂ oxide", "family": "optical oxide films and glasses", "design": {"base": "Al", "second": "Zr", "second_percent": 12, "third": null, "third_percent": 0, "fourth": null, "fourth_percent": 0}, "nominal_atomic_percent": {"Al": 34.38, "O": 60.94, "Zr": 4.69}, "method": "One cell of this glass, which learned potentials quenched from the melt and DFT then relaxed. One cell's values scatter about the glass's. Springs kept the hot anions from pairing. So fast a quench leaves more disorder than a real glass has, and the composition may really crystallise or unmix. VASP then calculated the cells in r²SCAN+rVV10 at one k-point, without spin. A cell counts as relaxed if no force is over 0.15 eV/Å. A learned potential proposes how the ions follow a strain or a field, and directions in which it slides are pinned. That can leave one cell's modulus a fifth too high. The moduli are Voigt's averages, an upper bound. Neighbours are counted within 1.32 times the cation's usual distance to its three nearest anions, and their means are over the cations. The mean bond length averages each kind of bond's median. The formation energy is from the elements' crystals and molecules, whose runs had their own cutoff and k-meshes, with no correction. The electrons' responses are plain r²SCAN's. The spectrum is of independent electrons on a finer mesh, with the empty bands raised by HSE06's shift. Tauc's line is fitted where α is 30,000 to 200,000 per cm, and no gap is given where it ends well below the cells' lowest transitions. The index is at 633 nm, from ε∞ in a finite field, with that spectrum's dispersion.", "check_against_measurements": {"summary": "Against measurements on dense films and bulk glasses of oxides and oxynitrides, this method's mean error, and its root-mean-square error in a change, were: density 1% low and 5% (45 cases); Young's modulus 18% low and 21% (29 cases); index 1% high and 3% (34 cases); dielectric constant κ 3% low and 37% (76 cases); Tauc gap 13% low and 23% (31 cases, and 1 with no value). Over amorphous materials of all sorts, they were 1% high and 2% for 50 bond lengths, and 1% high and 13% for 53 coordination numbers. No formation energy or thermal conductivity was compared.", "properties": {"density": {"bar": "met", "least_change_taken_as_resolved": "12%"}, "Young's modulus": {"bar": "missed, with an error in a change of 21% (23% among films), against a bar of 11% and 64% for predicting no change", "least_change_taken_as_resolved": "26%"}, "refractive index": {"bar": "missed, with an error in a change of 4.1% among films, against a bar of 3.5% and 19% for predicting no change", "least_change_taken_as_resolved": "7%"}, "dielectric constant κ": {"bar": "missed, with an error in a change of 37% (45% among films), against a bar of 15% and 90% for predicting no change", "least_change_taken_as_resolved": "57%"}, "Tauc gap": {"bar": "missed, with an error in a change of 23%, against a bar of 9% and 39% for predicting no change", "least_change_taken_as_resolved": "26%"}, "mean bond length": {"bar": "missed, with an error in a change of 2.7% among films, against a bar of 2% and 22% for predicting no change", "least_change_taken_as_resolved": "4%"}, "mean coordination number": {"bar": "missed, with an error in a change of 13% (15% among films), against a bar of 10% and 69% for predicting no change", "least_change_taken_as_resolved": "17%"}}}, "atoms_in_the_cell": {"Al": 34, "O": 59, "Zr": 4}, "density_g_per_cm3": 3.558, "youngs_modulus_gpa": 167.848, "mean_coordination": 4.868, "mean_bond_length_angstrom": 1.858, "formation_energy_ev_per_atom": -3.278, "bulk_modulus_gpa": 123.365, "shear_modulus_gpa": 65.914, "failures": [], "structure_from_the_learned_potential": {"cubic_cell_side_angstrom": 10.143, "positions_angstrom": {"Al": [[2.096, 4.054, 9.843], [9.437, 4.454, 9.537], [4.149, 9.484, 1.03], [3.644, 6.763, 0.692], [5.649, 6.711, 7.704], [5.037, 4.779, 9.602], [5.091, 1.389, 3.555], [0.415, 4.834, 7.079], [7.541, 1.49, 5.926], [7.509, 8.348, 6.115], [7.148, 9.297, 8.767], [5.503, 10.024, 6.435], [0.932, 2.769, 2.493], [2.792, 2.732, 5.022], [2.76, 7.026, 3.664], [3.278, 8.363, 7.853], [0.832, 9.777, 1.673], [5.32, 8.46, 3.463], [5.428, 3.113, 6.809], [8.691, 6.614, 8.169], [0.639, 7.886, 6.014], [3.679, 5.292, 6.188], [9.076, 8.363, 3.426], [7.985, 4.703, 6.163], [8.864, 1.375, 3.122], [2.899, 9.813, 5.028], [0.318, 0.894, 5.829], [5.648, 1.632, 9.292], [7.815, 0.097, 1.076], [0.956, 5.04, 4.566], [7.324, 3.149, 0.994], [2.786, 1.447, 0.182], [1.481, 2.05, 7.996], [8.59, 4.67, 3.229]], "O": [[0.772, 3.7, 8.427], [0.055, 6.58, 7.172], [0.74, 5.009, 0.345], [1.984, 2.815, 1.074], [5.0, 5.45, 1.325], [9.044, 8.16, 5.214], [5.904, 3.256, 9.96], [8.739, 4.791, 7.87], [1.99, 4.741, 6.201], [1.155, 9.588, 5.264], [0.562, 8.42, 2.771], [6.042, 6.266, 9.365], [6.057, 8.723, 5.14], [6.251, 6.949, 3.185], [10.141, 5.506, 3.135], [7.445, 1.667, 1.945], [3.754, 9.638, 6.588], [1.798, 3.585, 3.835], [5.115, 4.708, 7.609], [3.609, 8.219, 9.614], [8.559, 7.179, 2.215], [1.528, 8.506, 7.528], [4.46, 0.809, 0.078], [7.187, 3.124, 6.513], [10.025, 0.959, 7.516], [3.559, 8.532, 4.008], [3.324, 5.335, 9.692], [9.359, 3.119, 2.931], [1.46, 6.804, 4.835], [1.71, 1.987, 6.2], [8.265, 9.798, 2.875], [7.114, 8.694, 0.366], [3.42, 1.218, 4.31], [5.845, 8.549, 7.811], [8.766, 6.213, 9.935], [0.894, 8.227, 0.192], [8.739, 3.111, 0.075], [9.552, 0.06, 0.535], [3.967, 6.857, 7.062], [8.988, 1.362, 4.952], [2.539, 0.049, 1.395], [2.995, 2.746, 8.941], [7.312, 4.798, 4.485], [5.984, 1.222, 5.094], [7.128, 0.742, 9.541], [5.156, 3.02, 2.965], [9.685, 4.48, 5.551], [5.235, 10.069, 2.587], [4.73, 7.921, 1.61], [8.606, 8.422, 8.167], [1.739, 0.688, 9.121], [0.493, 1.066, 2.754], [5.303, 1.535, 7.578], [2.403, 6.59, 1.991], [4.232, 3.57, 5.607], [7.369, 10.114, 6.831], [7.346, 4.702, 1.919], [3.928, 5.811, 4.396], [7.286, 6.556, 6.799]], "Zr": [[5.49, 4.923, 3.294], [0.253, 9.477, 8.888], [6.816, 6.831, 1.16], [0.286, 6.722, 1.357]]}}, "structure_relaxed_by_dft": {"cubic_cell_side_angstrom": 10.128, "positions_angstrom": {"Al": [[2.099, 4.047, 9.824], [9.424, 4.438, 9.524], [4.16, 9.47, 1.04], [3.638, 6.758, 0.685], [5.633, 6.693, 7.689], [5.031, 4.771, 9.595], [5.097, 1.383, 3.541], [0.414, 4.828, 7.072], [7.528, 1.487, 5.929], [7.493, 8.332, 6.111], [7.13, 9.291, 8.75], [5.49, 10.008, 6.426], [0.928, 2.768, 2.484], [2.795, 2.724, 4.999], [2.74, 7.027, 3.651], [3.273, 8.352, 7.841], [0.843, 9.757, 1.674], [5.315, 8.442, 3.464], [5.413, 3.112, 6.796], [8.671, 6.605, 8.16], [0.636, 7.876, 6.01], [3.668, 5.293, 6.171], [9.064, 8.347, 3.427], [7.969, 4.69, 6.155], [8.85, 1.372, 3.12], [2.888, 9.802, 5.014], [0.317, 0.901, 5.816], [5.642, 1.635, 9.276], [7.801, 0.099, 1.075], [0.961, 5.03, 4.564], [7.313, 3.146, 0.999], [2.792, 1.442, 0.185], [1.481, 2.045, 7.981], [8.579, 4.67, 3.23]], "O": [[0.773, 3.691, 8.416], [0.049, 6.571, 7.166], [0.741, 4.995, 0.344], [1.987, 2.809, 1.071], [4.991, 5.435, 1.314], [9.031, 8.151, 5.214], [5.9, 3.253, 9.951], [8.728, 4.781, 7.858], [1.983, 4.74, 6.194], [1.149, 9.576, 5.262], [0.567, 8.403, 2.776], [6.042, 6.254, 9.347], [6.046, 8.709, 5.136], [6.242, 6.932, 3.191], [0.005, 5.5, 3.133], [7.426, 1.666, 1.952], [3.741, 9.626, 6.572], [1.798, 3.581, 3.824], [5.106, 4.712, 7.591], [3.61, 8.205, 9.595], [8.548, 7.167, 2.215], [1.525, 8.483, 7.523], [4.464, 0.807, 0.083], [7.172, 3.119, 6.512], [10.009, 0.966, 7.505], [3.553, 8.521, 4.003], [3.32, 5.332, 9.672], [9.341, 3.116, 2.93], [1.451, 6.798, 4.83], [1.713, 1.989, 6.184], [8.258, 9.781, 2.869], [7.103, 8.684, 0.362], [3.422, 1.212, 4.293], [5.83, 8.533, 7.796], [8.752, 6.201, 9.923], [0.899, 8.227, 0.201], [8.724, 3.093, 0.075], [9.541, 0.057, 0.542], [3.957, 6.854, 7.039], [8.969, 1.36, 4.947], [2.545, 0.045, 1.394], [3.002, 2.741, 8.924], [7.296, 4.788, 4.483], [5.976, 1.219, 5.086], [7.121, 0.747, 9.525], [5.147, 3.01, 2.943], [9.668, 4.473, 5.542], [5.239, 10.046, 2.583], [4.727, 7.901, 1.609], [8.587, 8.408, 8.159], [1.741, 0.685, 9.108], [0.495, 1.064, 2.753], [5.289, 1.532, 7.562], [2.398, 6.582, 1.982], [4.225, 3.571, 5.59], [7.357, 10.096, 6.826], [7.337, 4.696, 1.922], [3.901, 5.805, 4.381], [7.271, 6.545, 6.785]], "Zr": [[5.474, 4.916, 3.291], [0.246, 9.473, 8.879], [6.806, 6.819, 1.157], [0.285, 6.711, 1.352]]}}, "run_times": ["melt and quench on the learned potential PET-MAD-S 1.6 (with VASP's single points, to correct its pressure), 6 runs (97 to 100 atoms): 5,887 to 7,781 s each on 4 vCPUs (AMD EPYC).", "r²SCAN+rVV10 relaxation in VASP, 6 runs (97 to 100 atoms): 169 to 332 s each on 16 vCPUs (AMD EPYC, Intel Xeon).", "r²SCAN response to a field in VASP, 4 runs (97 to 100 atoms): 637 to 1,024 s each on 16 vCPUs (AMD EPYC, Intel Xeon).", "r²SCAN+rVV10 force constants in VASP, 4 runs (97 to 100 atoms): 427 to 830 s each on 16 vCPUs (AMD EPYC).", "r²SCAN+rVV10 elastic constants in VASP, 6 runs (97 to 100 atoms): 725 to 1,047 s each on 16 vCPUs (AMD EPYC, Intel Xeon).", "HSE06 levels in VASP, 4 runs (97 to 100 atoms): 125 to 184 s each on 16 vCPUs (AMD EPYC, Intel Xeon).", "r²SCAN optical spectrum in VASP, 4 runs (97 to 100 atoms): 295 to 479 s each on 16 vCPUs (AMD EPYC, Intel Xeon)."]}